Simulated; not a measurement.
{"formula": "KRhP4O12", "space_group": "C2/m", "property": "relaxed structure and formation energy", "method": {"name": "r²SCAN", "program": "dft", "known_error": "On oxides and halides in our tests, it missed measured formation enthalpies by 0.07 eV per atom and volumes by 1% on average. Its competing phases and elements may have used any of our builds. Put on one zero, their energies agreed within 0.13 meV per atom in nine of ten, but about one magnetic run in fifty ended in another state."}, "notes": ["A learned potential took the relaxation's first steps, and DFT finished it. No distortion of lower symmetry was looked for, except any that an order of spins or orbitals brings, so the crystal may be unstable against one.", "In our tests the cohesive energies of 22 transition metals missed by 0.4 eV per atom on average, and a compound carries its elements' errors in proportion.", "A label such as P1 counts that element's sites, in the structure's order.", "The formation energy is relative to bcc K, fcc Rh, black P (measured enthalpies usually start from red P or else from white P, which lies higher) and O₂ molecules.", "Our list of phases has no other structure of this formula, so none was compared.", "In our tests on compounds of Rh, Ir, Pd, Pt or Au with oxygen or a halogen, the gap in r²SCAN was typically 30 to 50% narrower than HSE06's, which may itself be too wide."], "structure": {"cell": {"a": 17.049, "b": 12.336, "c": 5.122, "beta": 101.88}, "sites": [["K", "4i", 0.0912, 0, 0.7425], ["Rh", "4e", 0.25, 0.25, 0], ["P", "8j", 0.0774, 0.2219, 0.1622], ["P", "8j", 0.1906, 0.3806, 0.4697], ["O", "4g", 0, 0.2847, 0], ["O", "4i", 0.3391, 0, 0.6182], ["O", "8j", 0.0544, 0.1242, 0.292], ["O", "8j", 0.1106, 0.3155, 0.3756], ["O", "8j", 0.1343, 0.2089, 0.9737], ["O", "8j", 0.2146, 0.3812, 0.7681], ["O", "8j", 0.2452, 0.1533, 0.6759]], "relaxed_in": "r²SCAN", "before_relaxation": {"source": "a guess, made by putting other elements into another crystal's structure, and relaxing or resizing it with learned potentials", "space_group": "C2/m", "cell": {"a": 17.041, "b": 12.34, "c": 5.145, "beta": 101.49}, "sites": [["K", "4i", 0.0905, 0, 0.7433], ["Rh", "4e", 0.25, 0.25, 0], ["P", "8j", 0.0771, 0.2218, 0.161], ["P", "8j", 0.1902, 0.3802, 0.4692], ["O", "4g", 0, 0.285, 0], ["O", "4i", 0.3403, 0, 0.6125], ["O", "8j", 0.0541, 0.1237, 0.2889], ["O", "8j", 0.1106, 0.3143, 0.3763], ["O", "8j", 0.1339, 0.2091, 0.9715], ["O", "8j", 0.2149, 0.3794, 0.7653], ["O", "8j", 0.2458, 0.1513, 0.6803]]}}, "values": {"formation_energy_eV_per_atom": -2.138, "energy_above_hull_meV_per_atom": 0, "cohesive_energy_eV_per_atom": 5.13, "band_gap_eV": 2.4, "gap_is_direct": true, "least_direct_gap_eV": 2.4, "density_g_per_cm3": 2.89, "volume_Å3_per_atom": 14.64, "magnetic_order": "none", "dimensions_of_bonding": 3, "is_polar": false, "nearest_neighbours_Å": {"P–O": 1.47, "Rh–O": 2.01, "K–O": 2.73}, "neighbours": {"K": "10 O (6 at 2.73 to 2.89 and 4 at 3.31 to 3.38 Å) [2 more O at 4.00 Å]", "Rh": "6 O (2 at 2.01, 2 at 2.02 and 2 at 2.03 Å) [RhO₆ octahedron, angles 86 to 94°]", "P1 and P2": "4 O at 1.47 to 1.61 Å", "O1, O2 and O4": "2 P at 1.57 to 1.61 Å (122 to 137° apart)", "O3": "1 P at 1.47 Å and 3 K (1 at 2.73, 1 at 2.89 and 1 at 3.38 Å)", "O5": "1 P at 1.51 Å, 1 Rh at 2.01 Å (P–O–Rh 133°) and 1 K at 2.87 Å", "O6": "1 P at 1.50 Å and 1 Rh at 2.02 Å (P–O–Rh 125°)", "O7": "1 P at 1.51 Å, 1 Rh at 2.03 Å (P–O–Rh 131°) and 1 K at 3.31 Å"}, "shortest_distances_of_other_pairs_Å": {"K–P": 3.52, "K–K": 3.56}, "lowest_mixture_of_other_formulas": [{"formula": "RhP3O9", "space_group": "P-1", "share_of_atoms": 0.722, "formation_energy_eV_per_atom": -2.007, "structure_is_by_analogy": true}, {"formula": "KPO3", "space_group": "P2_1/c", "share_of_atoms": 0.278, "formation_energy_eV_per_atom": -2.45, "structure_is_from": "the Materials Project"}], "energy_above_that_mixture_meV_per_atom": -8}, "notes_on_the_results": {"notes": ["The hull is built from a list of measured and predicted phases of these elements, in the same method. Most of those were relaxed by a learned potential and then loosely by DFT, which in a few left the potential's cell as it was. Where a further search of such a phase's structure and magnetic order ended lower and lowers the hull, that result counts.", "Its formula gives only the ratio of its atoms. Judged by their distances, some form P8O24 groups.", "Through its 6 O, Rh shares corners with 6 P. Through its 4 O, P1 shares corners with 1 Rh and 2 P (P–O–P 122 to 137°). Through its 4 O, P2 shares corners with 2 Rh and 2 P (P–O–P 135 to 137°). That count leaves out K.", "The relaxed crystal is itself among the listed phases, one built by analogy with a form of KAlP₄O₁₂.", "No moments survive from a start with parallel spins.", "The band gap is direct, at the zone-boundary point k = (0, 0, 0.5). The valence bands are as high at a point near k = (0.08, 0.08, 0.26), to within 0.01 eV. Here k is in the reciprocal axes of the conventional cell."]}, "run_times": {"relaxation_and_ground_state": ["The learned potential PET-MAD, first guess at the structure, which DFT may not use (36 atoms): 15 s on 4 vCPUs (AMD EPYC).", "r²SCAN single point, 2 runs (36 atoms): 7 s (24 k-points, spin-polarised) and 7 s (81 k-points) on 16 vCPUs (AMD EPYC).", "r²SCAN relaxation (36 atoms, 24 k-points, 7 steps): 23 s on 16 vCPUs (Intel Xeon).", "r²SCAN single point with band energies, 3 runs (36 atoms, 24 k-points): from 9 s (bands at 42 k-points) to 37 s (bands at 15 k-points) on 16 vCPUs, summing to 74 s.", "Together these used 31 vCPU-minutes."]}}